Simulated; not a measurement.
{"formula": "LiNbO3", "space_group": "R3c", "property": "the elastic constants, and the bulk, shear and Young's moduli", "method": {"name": "small strains, starting from the crystal as relaxed in optB86b-vdW", "program": "VASP 6.6.1", "run_in": "optB86b-vdW", "as_run": ["VASP strained the relaxed crystal, in optB86b-vdW."], "in_general": "The cell is strained slightly along each independent direction, its atoms are relaxed, and the elastic constants are read from the stresses, in the ground state's own method and magnetic order. The moduli are Hill's means for a dense polycrystal at 0 K. They say how a perfect crystal gives at first, and nothing of when it yields or breaks. Our DFT code, VASP or ABINIT gives the forces and stresses, and our own scripts fit the constants to them. Outside our DFT code they also relax the atoms, and they correct VASP's stress for its cutoff."}, "notes": ["VASP strained the relaxed crystal, in optB86b-vdW."], "structure": {"cell": {"a": 5.146, "c": 13.9}, "sites": [["Li", "6a", 0, 0, 0], ["Nb", "6a", 0, 0, 0.2184], ["O", "18b", 0.0435, 0.3436, 0.2822]], "relaxed_in": "optB86b-vdW", "starting_structure": "a measured one from the Crystallography Open Database"}, "values": {"bulk_modulus_in_GPa": 115, "shear_modulus_in_GPa": 66, "Young's_modulus_in_GPa": 166}, "notes_on_the_results": {"notes": ["Elastic constants in GPa (atoms relaxed under strains of about 1%, x along a and y in the plane of a and b): C₁₁ = 202, C₁₂ = 62.7, C₁₃ = 69.4, C₃₃ = 231, C₄₄ = 59.7, C₁₄ = 9.2.", "A polycrystal, by Hill's mean: bulk modulus 115 GPa, shear modulus 65.8 GPa, Young's modulus 166 GPa, Poisson's ratio 0.26."]}, "run_times": {"this_calculation": ["The learned potential PET-OMat, finite-difference Hessian to precondition DFT's relaxation, 5 runs (10 atoms): 10 to 15 s each on 4 vCPUs (Intel Xeon), summing to 59 s.", "VASP, optB86b-vdW relaxation in a fixed cell for the elastic constants, 5 runs (10 atoms, 6×6×6 k-mesh): from 95 s (2 steps) to 9.2 min (5 steps) on 16 vCPUs, summing to 23 min.", "Together these used 6.3 vCPU-hours."]}}